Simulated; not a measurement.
{"formula": "Ti5Te4", "space_group": "I4/m", "property": "thermal expansion", "method": {"name": "harmonic phonons by finite displacements in r²SCAN", "program": "Our DFT code for the forces and phonopy 4.13 for the interpolation, with our own scripts for the force constants and sums", "known_error": "In our tests of r²SCAN, 11 of 136 crystals with a measured structure had an imaginary mode, and in 7 crystals whose lowest mode was at 20i to 73i cm⁻¹, VASP's lay within 9 cm⁻¹ of it."}, "notes": ["Those differ slightly, which adds to the error of any difference between the runs, and can by itself fail a check.", "Its magnetic state has less symmetry than its space group, as has any distortion that comes with it, which can split modes, and where it makes two kinds of one named point, the softer is listed.", "The electrons are smeared by 0.15 eV, which weakens any anomaly that comes from the Fermi surface.", "The k-points can move a metal's low modes far: in our tests a denser mesh raised one by half in one metal, and made a large imaginary one real in another.", "The spectrum is that of this magnetic state, and weak moments that the real metal lacks could hide an instability.", "Wavevectors q are in the reciprocal axes of the conventional cell.", "The values leave out spin–orbit coupling."], "caution": "The crystal's structure or ground state is in some doubt; see the notes after the results.", "values": {"mean_linear_expansion_at_300_K_1e-6_per_K": null}, "structure": {"cell": {"a": 10.302, "c": 3.93}, "sites": [["Ti", "2a", 0, 0, 0], ["Ti", "8h", 0.3185, 0.3926, 0], ["Te", "8h", 0.0683, 0.2724, 0]], "relaxed_in": "r²SCAN", "starting_structure": "a measured one from the Crystallography Open Database"}, "ground_state": {"method": "r²SCAN", "program": "our DFT code", "energy_above_hull_meV_per_atom": 0, "magnetic_order": "antiferromagnetic"}, "notes_on_the_results": {"notes": ["No expansion was calculated, since the quasi-harmonic approximation needs every phonon to be real.", "There are imaginary modes at 1 of the 8 wavevectors that were calculated. The lowest calculated mode is 13i cm⁻¹ at q = (1/2, 0, 1/2). It has 68% of its kinetic energy on Ti and 32% on Te. Ti moves furthest. So in r²SCAN the crystal would distort at 0 K, but that functional can invent such a mode in a magnetic metal. In our test it gave a stable ferromagnet (hcp Co) a mode of about 250i cm⁻¹ in two codes, where PBEsol has a real one at 266 cm⁻¹. The interpolation between the waves goes down to 27i cm⁻¹, which may be its own error.", "The remaining notes are on the crystal's structure and ground state.", "Its volume ends 7% larger than in the measured structure from which it began, which is beyond the usual error.", "Only some starts reach its moments, and DFT often gives such a metal moments that the real one lacks, so this one's may not be real.", "In its magnetic order, a distortion strains the crystal by up to 1.7% and shifts atoms by up to 0.07 Å, which is averaged out in the structure that is given."]}, "run_times": {"this_property": ["Our DFT code, r²SCAN single point, 151 runs (spin-polarised): from 63 s (18 atoms, 192 k-points) to 11 min (36 atoms, 96 k-points) on 16 vCPUs, summing to 13 h.", "Our DFT code, r²SCAN single point, 30 runs (36 atoms, 192 k-points, spin-polarised): 4.8 to 7.2 min each on 32 vCPUs (AMD EPYC), summing to 3.0 h.", "Our DFT code, r²SCAN single point (18 atoms, 192 k-points, spin-polarised): 3.0 min on 16 vCPUs (AMD EPYC).", "phonopy, phonon spectrum and thermal properties from given force constants (9 atoms): 3 s on 4 vCPUs (AMD EPYC).", "phonopy, phonon density of states from given force constants (9 atoms): 1 s on 4 vCPUs (Intel Xeon).", "Together these used 298 vCPU-hours."]}}